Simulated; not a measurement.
{"formula": "Sr2UO4", "space_group": "Pbam", "property": "refractive index and optical absorption", "method": {"name": "r²SCAN+U by independent particles, moved to HSE06's gap, without excitons, local fields, phonons or spin–orbit coupling", "program": "dft", "known_error": "We have no test on magnets, and in our tests on 54 other crystals with direct gaps over 1.2 eV, it missed the refractive index measured below the gap by 3% on average."}, "notes": ["In a magnet one shift for all transitions is crude, and those within an ion's own shell, which colour many such crystals, are missing. With uranium, spin–orbit coupling could lower the edge by anything from almost nothing to about 1.2 eV, and no value from this spectrum is corrected for that. If p, d or f levels of uranium form a band edge, spin–orbit coupling mixes them, which can brighten a weak or forbidden transition, though not one that parity forbids, and can shrink the spread between polarisations. r²SCAN+U misplaces the f levels of uranium, so the transitions from or to them are unreliable.", "Spin–orbit coupling, which is left out, splits a partly filled f shell, and may change the gap and this spectrum markedly.", "The onsets share the error of HSE06's gap. We have no test on such magnets, and in our tests on four magnetic dioxides of actinides HSE06 missed the measured gap by 0.3 eV on average.", "The remaining notes are on the crystal's structure and ground state.", "The ground state's moments on uranium are the spins alone, without the orbital moments that spin–orbit coupling brings. The real moments on uranium, and their order, may be quite different, or they may vanish.", "In our tests on UO₂, CeO₂ and CeF₃, the gap in r²SCAN+U was about 1 to 3 eV too narrow (against the measured gaps in Chen and Kaltsoyannis, J. Phys. Chem. C 126, 11426, 2022; Lukens et al., Chemical Science, 2023; and Itoh et al., Journal of Luminescence, 2009).", "With spin–orbit coupling a gap in r²SCAN+U is usually too narrow, so it needn't be nearer the real one than the gap without.", "r²SCAN+U can choose the wrong magnetic order, or give one to a crystal that really has none."], "values": {"refractive_index_at_long_wavelengths": 1.97, "electronic_permittivity": 3.89, "refractive_index_at_589_nm": 2.06, "refractive_index_at_589_nm_by_polarisation": {"along a": 2.03, "along b": 1.98, "along c": 2.18}, "birefringence_at_long_wavelengths": 0.091, "birefringence_at_589_nm": 0.2, "abbe_number": null, "onset_of_direct_absorption_at_1_per_μm_eV": 2.35, "onset_above_band_gap_eV": 0.16, "onset_of_direct_absorption_at_10_per_μm_eV": 3.18, "direct_absorption_at_589_nm_per_μm": 0, "efficiency_of_an_ideal_solar_cell_0.5_μm_thick_by_direct_absorption_percent": 13.5}, "structure": {"cell": {"a": 6.128, "b": 10.337, "c": 3.636}, "sites": [["Sr", "4g", 0.0633, 0.3212, 0], ["U", "2b", 0, 0, 0.5], ["O", "4g", 0.2274, 0.0449, 0], ["O", "4h", 0.1428, 0.8067, 0.5]], "relaxed_in": "r²SCAN+U (U = 1 eV on uranium)", "starting_structure": "a calculated one from the Alexandria database"}, "ground_state": {"method": "r²SCAN+U", "program": "dft", "energy_above_hull_meV_per_atom": 0, "magnetic_order": "antiferromagnetic"}, "notes_on_the_results": {"notes": ["Every transition is moved up by 0.95 eV, which makes the least direct gap 2.28 eV, as in HSE06. The band gap in HSE06 is 2.19 eV, and without phonons nothing is absorbed between the two.", "The transition across r²SCAN+U's least direct gap is weak: its Kane energy 2|p|²/m is 0.19 eV, as a mean over polarisations (0.00 along a, 0.00 along b and 0.56 along c). That is summed over the 2 transitions within about 0.03 eV of the lowest. No transition at that point up to 3.0 eV higher has a mean Kane energy of 1 eV.", "Some polarisation reaches 1 per μm at 2.31 eV, and at 3.16 eV all of them do, a spread of 0.85 eV. By axis, it is first reached at 2.79 eV along a, 3.16 eV along b and 2.31 eV along c.", "Up to 9 eV, the mean ε₂, smoothed by 0.1 eV, has peaks of 1.0 at 3.6 eV and 4.2 at 8.0 eV.", "The mean index rises by 0.0746 from 656 to 486 nm, for an Abbe number of 14.2, which doesn't count, since the crystal absorbs at or near those wavelengths.", "Sunlight (AM1.5G) offers 10.8 mA/cm² above the band gap of 2.19 eV, of which a film 500 nm thick on a mirror, with no reflection at its front, absorbs 7.8 by direct transitions. With only the radiative loss of a perfect absorber with that gap, a film's efficiency would be 13.5%."]}, "run_times": {"this_property": ["HSE06 single point with band energies, 2 runs (28 atoms, 24 k-points, bands at 6 k-points, spin-polarised): 10 to 41 min each on 32 vCPUs.", "PBEsol+U single point, 2 runs (28 atoms, 6 k-points, spin-polarised): 25 to 44 s each on 4 vCPUs (Intel Xeon).", "PBEsol+U search for the lowest filling of the orbitals (28 atoms, 6 k-points, spin-polarised, light settings): 4.8 min on 4 vCPUs (Intel Xeon).", "r²SCAN+U single point with independent-particle optics, 2 runs (28 atoms, 80 k-points, spin-polarised): 93 s (1 k-point for the optics, 126 empty bands) and 38 min (182 empty bands, k·p interpolation between the k-points) on 16 vCPUs.", "Together these used 38 vCPU-hours."]}}